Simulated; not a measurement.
{"formula": "PtSb2", "space_group": "Pa-3", "property": "sound speeds, the Debye temperature, and rough estimates of the thermal conductivity", "method": {"name": "Christoffel's equation for sound, starting from the crystal as relaxed in rev-vdW-DF2", "program": "VASP 6.6.1", "run_in": "rev-vdW-DF2", "by_quantity": ["Debye temperature, longitudinal speed of sound, transverse speed of sound: rev-vdW-DF2, from the elastic constants"], "in_general": "The elastic constants, from strained cells in the ground state's own method, give the speeds and the Debye temperature. Cahill's model gives the conductivity of a glass, and Slack's formula a rough one for the crystal, with no scattering calculated and the anharmonicity guessed from Poisson's ratio. In our test on 51 measured crystals, with r²SCAN's elastic constants, Slack's was typically off by a factor of 2.6, either way. The ground state's own program gives the stresses. Our own scripts fit the elastic constants to them, and apply the published formulas."}, "values": {"longitudinal_sound_speed_of_a_polycrystal_in_km/s": 4.2, "shear_sound_speed_of_a_polycrystal_in_km/s": 2.34, "Debye_mean_of_the_sound_speeds_in_km/s": 2.58, "highest_sound_speed_in_any_direction_in_km/s": 4.55, "lowest_sound_speed_in_any_direction_in_km/s": 2.08, "acoustic_impedance_of_a_polycrystal_in_MRayl": 44.0, "Debye_temperature_from_the_elastic_constants_in_K": 270, "least_lattice_thermal_conductivity_at_300_K_by_Cahill's_model_in_W/(m_K)": 0.58, "lattice_thermal_conductivity_at_300_K_by_Slack's_formula_in_W/(m_K)": null}, "structure": {"cell": {"a": 6.527}, "sites": [["Pt", "4a", 0, 0, 0], ["Sb", "8c", 0.3746, 0.3746, 0.3746]], "relaxed_in": "rev-vdW-DF2", "starting_structure": "a measured one from the Crystallography Open Database"}, "notes_on_the_results": {"notes": ["Sound, from the elastic constants by VASP's rev-vdW-DF2: in a polycrystal 4.20 km/s lengthwise and 2.34 in shear, from a bulk modulus of 108 GPa, a shear modulus of 57.3 GPa and a density of 10.48 g/cm³. Its acoustic impedance is 44.0 MRayl.", "The three waves' speeds in km/s are 4.55, 2.08 and 2.08 along a. Over all directions they range from 2.08 to 4.55.", "Debye temperature: 270 K, from a mean speed of 2.58 km/s, which is over the single crystal's directions and weights the slowest waves most.", "Cahill's model gives 0.58 W/(m K) at 300 K for the conductivity that its lattice would have as a glass, which is roughly the least that it could have.", "In rev-vdW-DF2 it is a metal, whose electrons carry and scatter heat, so Slack's estimate is left out."]}, "run_times": {"this_calculation": ["The learned potential PET-OMat, finite-difference Hessian to precondition DFT's relaxation, 2 runs (12 atoms): 7 s each on 4 vCPUs (AMD EPYC).", "VASP, rev-vdW-DF2 relaxation in a fixed cell for the elastic constants, 2 runs (12 atoms, 9×9×9 k-mesh): 29 min (3 steps) and 60 min (4 steps) on 16 vCPUs (AMD EPYC).", "Together these used 24 vCPU-hours."]}}